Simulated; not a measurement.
{"formula": "Np2O5Cl4", "space_group": "P-1", "property": "relaxed structure and formation energy", "method": {"name": "r²SCAN+rVV10", "program": "dft", "known_error": "On compounds of Pa to Cm in our tests, with or without rVV10, it missed over 50 measured formation enthalpies by 0.07 to 0.08 eV per atom and 147 volumes by 2.2% on average."}, "notes": ["The values with spin–orbit coupling rest on a further run, with no atom moved. All the others leave it out. With Pa to Cm we haven't tested the coupling's effect on the formation energy against measurement, and it can differ much between functionals and between programs.", "The hull is built from a list of measured and predicted phases of these elements, in the same method. Most of those were relaxed by a learned potential and then loosely by DFT, which in a few left the potential's cell as it was.", "In our tests the cohesive energies of Th to Cm missed by up to 1 eV per atom.", "A label such as O1 counts that element's sites, in the structure's order.", "The formation energy is relative to α-Np, O₂ molecules and Cl₂ molecules.", "Neptunium has no stable isotope, so this crystal is radioactive.", "Where empty 5f levels set the gap, that in r²SCAN+rVV10 can be far narrower than a hybrid functional's, and we haven't tested it against measurement.", "With spin–orbit coupling a gap in r²SCAN+rVV10 is usually too narrow, so it needn't be nearer the real one than the gap without."], "caution": "Some of these results are doubtful; see the notes after them.", "values": {"formation_energy_eV_per_atom": -2.106, "energy_above_hull_meV_per_atom": 104, "cohesive_energy_eV_per_atom": 4.77, "band_gap_eV": 1.05, "gap_is_direct": true, "least_direct_gap_eV": 1.05, "density_g_per_cm3": 4.78, "volume_Å3_per_atom": 21.95, "magnetic_order": "none", "formation_energy_with_spin_orbit_eV_per_atom": -2.137, "band_gap_with_spin_orbit_eV": 0.7, "least_direct_gap_with_spin_orbit_eV": 0.7, "dimensions_of_bonding": 1, "is_polar": false, "nearest_neighbours_Å": {"Np–O": 1.74, "Np–Cl": 2.5}, "neighbours": {"Np": "3 O (2 at 1.74 and 1 at 2.06 Å, the nearest two 174° apart) and 3 Cl (1 at 2.50 and 2 at 2.71 Å) [NpO₃Cl₃ octahedron, uneven bonds, angles 79 to 95°]", "O1": "2 Np at 2.06 Å (180° apart)", "O2": "1 Np at 1.74 Å", "O3": "1 Np at 1.74 Å", "Cl1": "2 Np at 2.71 Å (101° apart)", "Cl2": "1 Np at 2.50 Å"}, "lowest_mixture_of_other_formulas": [{"formula": "NpO2Cl2", "space_group": "Pnma", "share_of_atoms": 0.455, "formation_energy_eV_per_atom": -2.423, "structure_is_by_analogy": true}, {"formula": "NpO3", "space_group": "I4/mcm", "share_of_atoms": 0.364, "formation_energy_eV_per_atom": -2.945, "structure_is_by_analogy": true}, {"formula": "Cl2", "space_group": "Cmce", "share_of_atoms": 0.182, "formation_energy_eV_per_atom": -0.207, "structure_is_from": "the Materials Project"}], "energy_above_that_mixture_meV_per_atom": 104}, "structure": {"cell": {"a": 5.128, "b": 6.628, "c": 7.659, "alpha": 71.84, "beta": 77.55, "gamma": 85.03}, "sites": [["Np", "2i", 0.091, 0.8927, 0.2639], ["O", "1a", 0, 0, 0], ["O", "2i", 0.194, 0.2585, 0.6407], ["O", "2i", 0.3741, 0.047, 0.191], ["Cl", "2i", 0.1864, 0.792, 0.616], ["Cl", "2i", 0.3479, 0.5813, 0.1893]], "relaxed_in": "r²SCAN+rVV10", "before_relaxation": {"source": "a calculated one from the Alexandria database", "space_group": "P-1", "cell": {"a": 6.382, "b": 6.816, "c": 7.735, "alpha": 70.05, "beta": 87.9, "gamma": 87.55}, "sites": [["Np", "2i", 0.0958, 0.9165, 0.2702], ["O", "1a", 0, 0, 0], ["O", "2i", 0.0872, 0.2851, 0.6527], ["O", "2i", 0.2715, 0.1246, 0.214], ["Cl", "2i", 0.1928, 0.8316, 0.6296], ["Cl", "2i", 0.3754, 0.6726, 0.2162]]}}, "notes_on_the_results": {"notes": ["DFT reaches this structure both by itself and after a learned potential has taken the relaxation's first steps. No distortion of lower symmetry was looked for, except any that an order of spins or orbitals brings, so the crystal may be unstable against one.", "The crystal's relaxation moved far from the starting structure.", "Through its 3 O and 3 Cl, Np shares an edge with 1 Np, and a corner with 1 Np (Np–O–Np 180°).", "The strongest bonds, judged by their lengths, form chains, and the shortest contact between those is O–O at 3.08 Å.", "No moments survive from a start with parallel spins.", "The band gap is direct, at the zone-boundary point k = (0.5, 0, 0.5). Here k is in the reciprocal axes of the conventional cell."]}, "run_times": {"relaxation_and_ground_state": ["The learned potential PET-OMat, first guess at the structure, which DFT may not use (11 atoms): 18 s on 4 vCPUs (Intel Xeon).", "r²SCAN+rVV10 single point, 4 runs (11 atoms, 36 k-points, spin-polarised): 26 s to 1.9 min each on 16 vCPUs (Intel Xeon), summing to 4.1 min.", "r²SCAN+rVV10 single point (11 atoms, 36 k-points): 37 s on 4 vCPUs (Intel Xeon).", "r²SCAN+rVV10 relaxation, 5 runs (11 atoms): from 15 s (45 k-points, 2 steps) to 3.1 min (3×3×3 k-mesh, 21 steps) on 16 vCPUs, summing to 7.3 min.", "r²SCAN+rVV10 single point with band energies, 2 runs (11 atoms, 45 k-points): 12 s (bands at 61 k-points) and 19 s (bands at 170 k-points) on 16 vCPUs (Intel Xeon).", "r²SCAN+rVV10 single point with band energies (11 atoms, 45 k-points, bands at 15 k-points): 42 s on 4 vCPUs (Intel Xeon).", "r²SCAN+rVV10+SOC single point with band energies, 2 runs (11 atoms, 36 k-points): 42 s (bands at 12 k-points) and 5.4 min (with a search for the band edges over many further k-points) on 16 vCPUs (Intel Xeon).", "Together these used 4.9 vCPU-hours."]}}